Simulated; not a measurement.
{"formula": "Ba3Lu4O9", "space_group": "R3", "property": "point defect", "of": {"defect": "Lu on Ba's site", "site": ["Ba", "3a", 0, 0, 0.1617]}, "method": {"name": "HSE06 supercell at one k-point, with the atoms relaxed from where r²SCAN left them after a search in PBEsol, and corrected for its size, with r²SCAN's changes of energy in a larger supercell of 176 atoms", "program": "VASP 6.6.1, with our DFT code for the band gap and the permittivities, and pydefect 0.10.1 for the correction", "known_error": "This sort of defect wasn't checked systematically, but donors' levels deeper than 0.1 eV were 0.3 eV from measured ones on average, and anion vacancies' 0.5 eV; those tests had no larger supercell and no relaxation in the hybrid."}, "notes": ["The remaining notes are on the crystal's structure and ground state.", "The gap in r²SCAN is typically 20 to 30% too narrow, by our tests."], "caution": "Some of these results are doubtful; see the notes after them.", "structure": {"cell": {"a": 5.999, "c": 24.866}, "sites": [["Ba", "3a", 0, 0, 0], ["Ba", "3a", 0, 0, 0.1617], ["Ba", "3a", 0, 0, 0.5829], ["Lu", "3a", 0, 0, 0.2987], ["Lu", "3a", 0, 0, 0.4233], ["Lu", "3a", 0, 0, 0.7373], ["Lu", "3a", 0, 0, 0.8623], ["O", "9b", 0.0009, 0.5412, 0.5808], ["O", "9b", 0.0137, 0.443, 0.0247], ["O", "9b", 0.1134, 0.7646, 0.4683]], "relaxed_in": "r²SCAN", "starting_structure": "a calculated one from the Materials Project"}, "values": {"host_band_gap_eV": 5.09, "stable_charges": [1, -1], "further_charges_may_be_stable": true, "transition_levels": [{"charges": "+1/-1", "above_valence_band_eV": 4.92, "below_conduction_band_eV": 0.17}]}, "ground_state": {"method": "r²SCAN", "program": "our DFT code", "energy_above_hull_meV_per_atom": 0, "magnetic_order": "none"}, "notes_on_the_results": {"notes": ["Charges from +1 to −1 were calculated, in a supercell of 64 atoms whose images lie 10.8 Å apart. There, at one mean-value k-point, away from Γ, VASP relaxed 46 defect structures with PBEsol, and then, with r²SCAN, the best at each charge that the defect held. A relaxation stops, often at its first step in the second functional, once it is predicted to gain under 4 meV more in the first or 8 meV in the second, and that gain is counted. One that runs out of steps may have up to 50 meV left. The size correction (after Kumagai and Oba) uses a static permittivity of 19 to 45 by axis. Each of three sites of Ba had its own search through the charges. The numbers here are for the site Ba2, on which the defect costs least in r²SCAN, to within 0.05 eV, at a charge of 0.", "VASP then relaxed the perfect cell and four of the defect's structures in HSE06, on the same lattice. The perfect cell's atoms moved by up to 0.03 Å, which gained 0.03 eV, and the defect's structures were given the same moves beforehand. The valence-band top is the perfect cell's highest level, moved by r²SCAN's step from its k-point to the true top. The gap of 5.09 eV is HSE06's by our DFT code on r²SCAN's structure, plus the 0.10 eV by which relaxing widened it at the cell's k-point.", "With r²SCAN, VASP also relaxed the states that are stable or nearly so in a larger supercell, of 176 atoms whose images lie 15.0 Å apart, and corrected them likewise. That changed their energies by +0.08 eV at +1, +0.23 eV at 0 and +0.20 eV at −1. HSE06 wasn't run in that cell, and its energies at those charges are given the same changes.", "As the Fermi level rises through the gap, the defect's charge goes from +1 to −1. (+1/−1) lies 4.92 eV above the valence-band top and 0.17 eV below the conduction-band bottom. It takes more than one electron at once, but there the charge 0 lies 0.09 eV higher, so near that a negative U isn't shown.", "Counting from the valence-band top, the study from r²SCAN's energies, in HSE06's gap of 4.99 eV on r²SCAN's structure, has (+1/−1) unsettled at 4.90 eV.", "At a charge of +1, it has 6 O at 2.32 Å, where Ba had 6 O at 2.70 to 2.75 Å, and lies 0.3 Å off the site, and 3 O atoms have moved 0.7 Å off their sites. At a charge of −1, it has 5 O at 2.27 to 2.51 Å, where Ba had 6 O at 2.70 to 2.75 Å (of which 1 O is now 3.88 Å away), and lies 0.4 Å off the site, and 4 O atoms have moved 0.6 to 0.8 Å off their sites.", "The defect's own relaxation in HSE06 gained 0.04 eV at +1, 0.03 eV at 0 and 0.03 eV at −1.", "The following capture's numbers are only for information, and aren't settled, since one of its two states isn't counted as stable. At a charge of −1 the defect can capture a hole from the valence-band top, which frees 4.83 eV. The atoms then move, by 9.3 amu^½ Å in mass-weighted distance, and give 0.89 eV to phonons, so the emission peaks at 3.94 eV. Of that relaxation, 0.39 eV is the correction for the cell's size, mostly for the ions' polarisation beyond it. The motion and its forces are only those within the cell. By the forces that set off that motion, the phonons' mean energy is 41 meV, and so the Huang–Rhys factor is 22. That makes the band 0.45 eV wide at half its height in the cold, and 0.55 eV at 300 K. The two states' parabolas cross 4.4 eV up, which is the classical barrier to capture without light. Any error in HSE06's gap passes into these energies. This capture is at the level (0/−1), 4.83 eV above the valence-band top and 0.26 eV below the conduction-band bottom. That isn't among the levels above, since the state at a charge of 0 misses being stable by 0.09 eV where it comes nearest. In that state, with one unpaired electron and 55% of the atoms' spin on one Lu and one Ba, it has 6 O at 2.38 to 2.42 Å, where Ba had 6 O at 2.70 to 2.75 Å, and 3 O atoms have moved 0.7 Å off their sites.", "The levels on the other sites are only for information, and are from r²SCAN's energies in the first supercell, counted from HSE06's valence-band top. On Ba1 it costs 0.02 eV more in mid-gap, and has (+1/−1) unsettled at 4.83 eV. On Ba3 it costs 1.49 eV more in mid-gap, and has (+1/0) at 4.21 eV, though that isn't settled. On Ba3 the levels aren't settled, since at a charge of −2 and −3 the whole cell rearranged. Started from the same rearrangement, the perfect supercell gains nothing that matters in PBEsol, so the rearrangement is the defect's own, and reaches too far for this cell. So a lower state on another site may have been missed.", "These further numbers aren't settled. Another state at a charge of 0 isn't counted, since a carrier is held only weakly or loosely, and a distortion that wasn't calculated might trap it. If it is counted, then by HSE06's own states, at +1, 0 and −1, the uncounted state at a charge of 0 misses being stable by 0.11 eV.", "This Lu has its usual valence at a charge of +1, so at −1 the last electrons may be trapped on the host's atoms beside it. Only the nearest neighbours are listed, so longer bonds may be left out. An element's sites are numbered in the order in which the structure lists them.", "HSE06 often makes so wide a gap too narrow, by a few tenths of an eV or, in the widest, by over 2 eV, so levels may lie further from one edge or both than is given, and one just inside the true gap may be missed."]}, "run_times": {"this_property": ["Our DFT code, r²SCAN single point (16 atoms, 49 k-points): 20 s on 4 vCPUs (Intel Xeon Platinum 8124M).", "Our DFT code, HSE06 single point with band energies (16 atoms, 25 k-points, bands at 5 k-points): 68 s on 16 vCPUs (AMD EPYC).", "Our DFT code, r²SCAN single point with band energies (16 atoms, 81 k-points, bands at 4 k-points): 38 s on 4 vCPUs (Intel Xeon Platinum 8175M).", "Our DFT code, r²SCAN DFPT Γ-point phonons, permittivity and Born charges with their ground state (16 atoms, 49 k-points, further k-points of its own for the field's response): 44 s on 16 vCPUs (AMD EPYC).", "pydefect, finite-size charge corrections, 67 runs: 2 to 5 s each on 4 vCPUs, summing to 2.7 min.", "Its runs, timed or not, include those on the perfect crystal, and the semilocal search for the defect's structures."]}}